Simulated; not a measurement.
{"formula": "Sc2(SeO3)2(SeO4)", "space_group": "P2_1/c", "property": "refractive index and optical absorption", "method": {"name": "r²SCAN by independent particles, moved to HSE06's gap, without excitons, local fields, phonons or spin–orbit coupling", "program": "dft", "known_error": "In our tests on 54 crystals with direct gaps over 1.2 eV, it missed the refractive index measured below the gap by 3% on average, while Abbe numbers were about a quarter too high, and absorption near the edge was often only half the measured."}, "notes": ["Local fields, which are strong in a molecule or a molecular ion, would lower the index most along its bonds, and can halve the birefringence.", "The remaining notes are on the crystal's structure and ground state.", "The gap in r²SCAN is typically 20 to 30% too narrow, by our tests."], "structure": {"cell": {"a": 6.555, "b": 10.881, "c": 12.775, "beta": 104.01}, "sites": [["Sc", "4e", 0.1991, 0.1602, 0.409], ["Sc", "4e", 0.2688, 0.7093, 0.5368], ["Se", "4e", 0.1397, 0.6478, 0.7794], ["Se", "4e", 0.2869, 0.1039, 0.0454], ["Se", "4e", 0.3207, 0.5304, 0.1491], ["O", "4e", 0.0701, 0.1954, 0.0011], ["O", "4e", 0.0808, 0.2208, 0.7714], ["O", "4e", 0.0896, 0.5089, 0.815], ["O", "4e", 0.1236, 0.6305, 0.0864], ["O", "4e", 0.2294, 0.5282, 0.4784], ["O", "4e", 0.2734, 0.725, 0.8833], ["O", "4e", 0.2901, 0.6357, 0.6934], ["O", "4e", 0.3121, 0.0743, 0.5531], ["O", "4e", 0.4124, 0.1808, 0.9611], ["O", "4e", 0.4913, 0.1319, 0.3688]], "relaxed_in": "r²SCAN", "starting_structure": "a measured one from the Crystallography Open Database"}, "values": {"refractive_index_at_long_wavelengths": 1.81, "electronic_permittivity": 3.26, "refractive_index_at_589_nm": 1.84, "refractive_index_at_589_nm_by_polarisation": {"perpendicular to the ab plane": 1.75, "along a": 1.86, "along b": 1.9}, "birefringence_at_long_wavelengths": 0.135, "birefringence_at_589_nm": 0.146, "abbe_number": 38, "onset_of_direct_absorption_at_1_per_μm_eV": 5.76, "onset_above_band_gap_eV": 0.1, "onset_of_direct_absorption_at_10_per_μm_eV": 6.05, "direct_absorption_at_589_nm_per_μm": 0, "efficiency_of_an_ideal_solar_cell_0.5_μm_thick_by_direct_absorption_percent": 0.0}, "ground_state": {"method": "r²SCAN", "program": "dft", "energy_above_hull_meV_per_atom": 0, "magnetic_order": "none"}, "notes_on_the_results": {"notes": ["Every transition is moved up by 1.19 eV, which makes the least direct gap 5.72 eV, as in HSE06. The band gap in HSE06 is 5.67 eV, and without phonons nothing is absorbed between the two.", "The transition across r²SCAN's least direct gap, at Γ, is forbidden or nearly so: its Kane energy 2|p|²/m is under 0.01 eV. The first transition at that point whose mean Kane energy is 1 eV or more lies 0.38 eV higher.", "Some polarisation reaches 1 per μm at 5.74 eV, and at 5.85 eV all of them do, a spread of 0.11 eV. The first polarisation lies at 26° from c and the last along b, 90° apart.", "Up to 13 eV, the mean ε₂, smoothed, has peaks of 4.3 at 8.1 eV, 3.2 at 10.6 eV and 3.1 at 11.8 eV.", "The onsets share the error of HSE06's gap. In our tests on crystals other than halides to which it gave 4 to 6 eV, HSE06 missed 14 measured band gaps by 0.4 eV on average, nearly always too narrow, and 28 edges of absorption by as much, either way."]}, "run_times": {"this_property": ["HSE06 single point with band energies (60 atoms, 6 k-points, bands at 10 k-points): 91 s on 32 vCPUs (AMD EPYC).", "r²SCAN single point with independent-particle optics, 2 runs (60 atoms, 24 k-points): 52 s (1 k-point for the optics, 155 empty bands) and 28 min (225 empty bands) on 16 vCPUs (AMD EPYC).", "Together these used 8.5 vCPU-hours."]}}